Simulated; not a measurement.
{"material": "ZrOs₂ on H-terminated diamond(001)", "family": "contacts to diamond", "design": {"semiconductor": "diamond", "face": "(001)", "contact": "ZrOs2", "termination": "H"}, "name": "ZrOs₂ on H-terminated diamond(001)", "semiconductor": "diamond", "semiconductor_face": "(001)", "contact": "ZrOs2", "contact_structure": "relaxed from COD 1539255", "contact_space_group": "P6_3/mmc", "spin": "none, so any magnetic order is left out", "terminating_element": "H", "segregated_element": null, "method": "Periodic cells of alternating semiconductor and contact, each with two interfaces and its own orientation of the contact, which takes the strain. The learned potential PET-MAD chose each cell's endings and arrangement. Our DFT code then relaxed all but the semiconductor's middle in r²SCAN (PAW, 480 eV). A barrier joins r²SCAN's Fermi level to the bulk's HSE06 band edges through the electrostatic potential in that middle, with spin–orbit coupling in the valence edge. It and the interface energy are means of the cell's two interfaces. The interface energy is against the bulk semiconductor and the strained contact, whose strain energy is the learned potential's, at the chemical potentials given, which are in the middle of any range that is left free, and against the pure element for any added atoms. That with no reservoir has each cell at the potentials that favour it least, of those that the two crystals allow. A relaxation has settled once its forces are under 0.12 eV/Å and the next step promises under 0.03 eV, or once they are under 0.35 eV/Å and two steps have gained under 0.03 eV.", "check_against_measurements": {"summary": "This method failed its comparison with measurements on such contacts. Against published hole barriers of 38 contacts on bare or terminated diamond, it was 0.62 eV off (root mean square), and 0.31 eV too high on average. The difference between two contacts or terminations was 0.66 eV off, which ties with the 0.67 eV of predicting none. Compounds and interface energies are unchecked. That comparison came before terminated faces were made to keep their order, and a rerun of most of those cases was no better. The calculated gap is 5.30 eV, against a measured 5.47 (as quoted by Baumann and Nemanich, Journal of Applied Physics 83, 2072, 1998). So these values are this method's, and aren't known to be a real contact's.", "properties": {}}, "notes": ["with one cell, the barrier is that of the arrangement found, and another search could give a different one", "every interface is clean and at 0 K; the search lets the outer 3 to 4 Å of each crystal mix, which for a reactive metal can take up most or all of the contact, as that may be only 11 Å thick", "the search is short and can miss the lowest arrangement, and the barriers have no image lowering or band bending", "the k-mesh is shifted to leave out the zone's centre, so states at a band's very edge aren't sampled; a negative barrier means that the Fermi level lies in the band, and its size is rough", "VASP supplied the band edges' small steps from the k-mesh to the true extrema, and the spin–orbit shift", "each face has one terminating atom for each of its outer atoms, and the search favoured arrangements that keep that layer on it under the contact"], "electron_barrier_eV": 3.64, "hole_barrier_eV": 1.66, "hse06_band_gap_eV": 5.3, "interface_energy_J_per_m2": 2.45, "interface_energy_with_no_reservoir_J_per_m2": 2.65, "values_are": "means over the cells", "cells_without_a_result": 0, "barrier_standard_error_eV": 0.14, "barrier_standard_error_is": "from the difference between a cell's two interfaces", "chemical_potentials_against_the_elements_eV": {"C": 0.0, "Zr": -0.65, "Os": -0.32}, "cells": [{"contact_face": "(10-11)", "contact_strains_percent": [3.9, -3.1], "area_angstrom2": 50.7, "formula": "C160H16Os24Zr14", "electron_barrier_eV": 3.64, "hole_barrier_eV": 1.66, "interface_energy_J_per_m2": 2.45, "rough_electron_barriers_at_the_semiconductors_upper_and_lower_faces_from_the_field_in_its_middle_eV": [3.5, 3.78], "k_mesh": [6, 4, 1], "largest_force_eV_per_angstrom": 0.321, "relaxation_settled": true, "thickest_mixed_layer_angstrom": 0.0, "contact_atoms": 38, "contact_atoms_over_3.6_angstrom_from_the_semiconductors": 34, "structure_from_the_learned_potential": {"lattice_angstrom": [[-5.035, 0.0, 0.0], [-2.518, -10.071, 0.0], [-0.44, -1.919, 34.257]], "species": ["Os", "Os", "Os", "Zr", "Zr", "Os", "Os", "Zr", "Os", "Zr", "H", "H", "H", "H", "H", "H", "H", "H", "C", "C", "C", "C", "C", "C", "C", "C", "C", "C", "C", "C", "C", "C", "C", "C", "C", "C", "C", "C", "C", "C", "C", "C", "C", "C", "C", "C", "C", "C", "C", "C", "C", "C", "C", "C", "C", "C", "C", "C", "C", "C", "C", "C", "C", "C", "C", "C", "C", "C", "C", "C", "C", "C", "C", "C", "C", "C", "C", "C", "C", "C", "C", "C", "C", "C", "C", "C", "C", "C", "C", "C", "C", "C", "C", "C", "C", "C", "C", "C", "C", "C", "C", "C", "C", "C", "C", "C", "C", "C", "C", "C", "C", "C", "C", "C", "C", "C", "C", "C", "C", "C", "C", "C", "C", "C", "C", "C", "C", "C", "C", "C", "C", "C", "C", "C", "C", "C", "C", "C", "C", "C", "C", "C", "C", "C", "C", "C", "C", "C", "C", "C", "C", "C", "C", "C", "C", "C", "C", "C", "C", "C", "C", "C", "C", "C", "C", "C", "C", "C", "C", "C", "C", "C", "C", "C", "C", "C", "C", "C", "H", "H", "H", "H", "H", "H", "H", "H", "Zr", "Zr", "Os", "Os", "Os", "Os", "Os", "Zr", "Os", "Zr", "Os", "Os", "Zr", "Zr", "Os", "Os", "Os", "Os", "Os", "Zr", "Zr", "Os", "Os", "Os", "Zr", "Zr", "Os", "Os"], "cartesian_positions_angstrom": [[-1.283, -1.014, -13.563], [-2.55, -3.338, -13.196], [-5.054, -3.334, -13.181], [-3.801, -6.25, -12.605], [-3.796, -0.868, -12.039], [-6.319, -7.552, -11.796], [-6.327, -5.077, -11.683], [-3.803, -9.179, -11.221], [-1.302, -2.072, -11.175], [-3.797, -3.669, -10.719], [-6.288, -7.58, -8.966], [-6.294, -5.005, -8.951], [-1.264, -2.529, -8.956], [-6.292, -10.04, -8.956], [-3.774, -7.544, -8.954], [-1.247, -0.073, -8.924], [-3.768, -5.127, -8.91], [-3.764, -2.375, -8.891], [-6.292, -8.001, -7.949], [-3.775, -9.625, -7.936], [-1.258, -4.577, -7.938], [-3.774, -4.586, -7.936], [-3.776, -8.003, -7.95], [-6.295, -9.616, -7.944], [-3.774, -2.946, -7.935], [-1.257, -2.968, -7.924], [-5.035, -7.642, -7.135], [-2.515, -7.652, -7.137], [-2.513, -9.978, -7.127], [-2.51, -4.937, -7.127], [-5.039, -4.936, -7.127], [-5.039, -9.971, -7.128], [-5.038, -2.606, -7.124], [-2.512, -2.606, -7.125], [-5.033, -6.289, -6.317], [-5.034, -1.257, -6.31], [-2.518, -6.296, -6.324], [-2.519, -1.253, -6.317], [-2.515, -8.812, -6.14], [-5.032, -8.806, -6.142], [-5.033, -3.772, -6.138], [-2.516, -3.774, -6.138], [-6.296, -6.298, -5.396], [-1.26, -1.253, -5.388], [-3.774, -6.297, -5.395], [-3.774, -1.253, -5.392], [-6.29, -8.81, -5.292], [-3.775, -8.81, -5.293], [-1.256, -3.78, -5.291], [-3.774, -3.773, -5.287], [-6.295, -7.543, -4.45], [-3.778, -5.047, -4.45], [-3.775, -2.498, -4.451], [-3.775, -0.01, -4.45], [-1.259, -2.509, -4.453], [-6.294, -5.046, -4.45], [-1.26, -0.006, -4.446], [-3.775, -7.541, -4.449], [-5.036, -10.071, -3.561], [-5.036, -7.553, -3.561], [-5.036, -5.036, -3.561], [-2.518, -10.071, -3.561], [-2.518, -7.553, -3.561], [-2.518, -5.036, -3.561], [-2.518, -2.518, -3.561], [-5.036, -2.518, -3.561], [-5.036, -8.812, -2.67], [-5.036, -6.294, -2.67], [-5.036, -3.777, -2.67], [-2.518, -8.812, -2.67], [-2.518, -6.294, -2.67], [-2.518, -3.777, -2.67], [-2.518, -1.259, -2.67], [-5.036, -1.259, -2.67], [-1.259, -1.259, -1.78], [-3.777, -8.812, -1.78], [-3.777, -6.294, -1.78], [-3.777, -1.259, -1.78], [-6.294, -8.812, -1.78], [-6.294, -6.294, -1.78], [-1.259, -3.777, -1.78], [-3.777, -3.777, -1.78], [-3.777, -10.071, -0.89], [-3.777, -7.553, -0.89], [-3.777, -5.036, -0.89], [-3.777, 0.0, -0.89], [-6.294, -7.553, -0.89], [-6.294, -5.036, -0.89], [-1.259, -2.518, -0.89], [-3.777, -2.518, -0.89], [-5.036, -2.518, 0.0], [-2.518, -10.071, 0.0], [-2.518, -7.553, 0.0], [-2.518, -2.518, 0.0], [-5.036, -10.071, 0.0], [-5.036, -7.553, 0.0], [-5.036, -5.036, 0.0], [-2.518, -5.036, 0.0], [-5.036, -1.259, 0.89], [-2.518, -8.812, 0.89], [-2.518, -6.294, 0.89], [-2.518, -1.259, 0.89], [-5.036, -8.812, 0.89], [-5.036, -6.294, 0.89], [-5.036, -3.777, 0.89], [-2.518, -3.777, 0.89], [-3.777, -3.777, 1.78], [-3.777, -1.259, 1.78], [-6.294, -8.812, 1.78], [-1.259, -3.777, 1.78], [-1.259, -1.259, 1.78], [-3.777, -8.812, 1.78], [-3.777, -6.294, 1.78], [-6.294, -6.294, 1.78], [-3.777, -2.518, 2.67], [-6.294, -10.071, 2.67], [-6.294, -7.553, 2.67], [-1.259, -2.518, 2.67], [-3.777, -10.071, 2.67], [-3.777, -7.553, 2.67], [-3.777, -5.036, 2.67], [-1.259, -5.036, 2.67], [-2.518, -5.036, 3.561], [-2.518, -2.518, 3.561], [-5.036, -10.071, 3.561], [-5.036, -5.036, 3.561], [-5.036, -2.518, 3.561], [-2.518, -10.071, 3.561], [-2.518, -7.553, 3.561], [-5.036, -7.553, 3.561], [-5.034, -3.788, 4.448], [-2.518, -3.789, 4.451], [-2.52, -8.823, 4.447], [-5.033, -1.247, 4.45], [-2.519, -1.247, 4.449], [-2.521, -6.283, 4.448], [-5.035, -8.823, 4.447], [-5.032, -6.283, 4.448], [-1.259, -1.242, 5.34], [-1.257, -3.784, 5.336], [-3.778, -3.79, 5.342], [-3.776, -1.25, 5.339], [-3.778, -8.822, 5.34], [-6.295, -8.824, 5.335], [-6.294, -6.287, 5.336], [-3.777, -6.278, 5.342], [-3.776, -7.55, 6.179], [-6.294, -7.556, 6.176], [-1.258, -2.516, 6.182], [-3.776, -2.519, 6.182], [-3.776, -5.034, 6.284], [-1.26, 0.004, 6.282], [-3.779, -0.002, 6.274], [-1.26, -5.034, 6.271], [-2.517, -7.552, 7.022], [-5.035, -7.556, 7.027], [-2.518, -2.516, 7.031], [-5.035, -2.515, 7.029], [-2.521, -0.001, 7.204], [-5.036, -0.001, 7.205], [-5.039, -5.031, 7.204], [-2.516, -5.031, 7.203], [-2.518, -8.715, 8.01], [-2.515, -6.389, 8.011], [-5.038, -6.387, 8.015], [-5.037, -8.721, 8.019], [-2.518, -1.352, 8.019], [-5.033, -3.678, 8.019], [-2.52, -3.679, 8.021], [-5.041, -1.351, 8.02], [-6.294, -6.746, 8.818], [-3.778, -6.734, 8.824], [-3.779, -8.375, 8.826], [-6.295, -8.365, 8.822], [-3.78, -1.697, 8.828], [-1.261, -1.712, 8.828], [-1.258, -3.332, 8.83], [-3.78, -3.319, 8.829], [-3.73, -8.957, 9.776], [-3.728, -6.159, 9.782], [-3.754, -1.192, 9.82], [-6.307, -6.303, 9.821], [-6.312, -8.797, 9.831], [-3.781, -3.785, 9.828], [-1.258, -3.766, 9.836], [-1.263, -1.279, 9.836], [-4.234, -7.566, 11.474], [-4.236, -1.955, 12.125], [-2.952, -5.204, 12.593], [-5.549, -5.185, 12.607], [-6.746, -7.48, 12.83], [-3.05, -9.806, 13.009], [-5.416, -9.814, 13.018], [-1.72, -2.438, 13.844], [-4.236, -3.895, 14.309], [-4.236, -7.124, 14.483], [-4.242, -1.211, 14.887], [-6.755, -8.655, 15.066], [-1.722, -5.313, 15.213], [-4.238, -10.023, 15.87], [-2.954, -2.82, 16.498], [-5.53, -2.818, 16.501], [-4.241, -5.14, 16.776], [-5.548, -7.5, 17.069], [-2.935, -7.499, 17.072], [-4.238, -0.25, 17.753], [-1.72, -4.945, 18.398], [-1.722, -1.659, 18.387], [-4.242, -9.058, 18.796], [-4.242, -6.373, 19.123], [-4.239, -3.117, 19.145], [-6.757, -7.796, 19.822], [-0.427, -0.576, 20.532], [-3.026, -0.575, 20.532]]}, "structure_relaxed_in_r2scan": {"lattice_angstrom": [[-5.035, 0.0, 0.0], [-2.518, -10.071, 0.0], [-0.461, -1.972, 34.56]], "species": ["Os", "Os", "Os", "Zr", "Zr", "Os", "Os", "Zr", "Os", "Zr", "H", "H", "H", "H", "H", "H", "H", "H", "C", "C", "C", "C", "C", "C", "C", "C", "C", "C", "C", "C", "C", "C", "C", "C", "C", "C", "C", "C", "C", "C", "C", "C", "C", "C", "C", "C", "C", "C", "C", "C", "C", "C", "C", "C", "C", "C", "C", "C", "C", "C", "C", "C", "C", "C", "C", "C", "C", "C", "C", "C", "C", "C", "C", "C", "C", "C", "C", "C", "C", "C", "C", "C", "C", "C", "C", "C", "C", "C", "C", "C", "C", "C", "C", "C", "C", "C", "C", "C", "C", "C", "C", "C", "C", "C", "C", "C", "C", "C", "C", "C", "C", "C", "C", "C", "C", "C", "C", "C", "C", "C", "C", "C", "C", "C", "C", "C", "C", "C", "C", "C", "C", "C", "C", "C", "C", "C", "C", "C", "C", "C", "C", "C", "C", "C", "C", "C", "C", "C", "C", "C", "C", "C", "C", "C", "C", "C", "C", "C", "C", "C", "C", "C", "C", "C", "C", "C", "C", "C", "C", "C", "C", "C", "C", "C", "C", "C", "C", "C", "H", "H", "H", "H", "H", "H", "H", "H", "Zr", "Zr", "Os", "Os", "Os", "Os", "Os", "Zr", "Os", "Zr", "Os", "Os", "Zr", "Zr", "Os", "Os", "Os", "Os", "Os", "Zr", "Zr", "Os", "Os", "Os", "Zr", "Zr", "Os", "Os"], "cartesian_positions_angstrom": [[-1.286, -1.042, -13.812], [-2.545, -3.346, -13.383], [-5.054, -3.33, -13.372], [-3.802, -6.23, -12.838], [-3.793, -0.896, -12.209], [-6.325, -7.551, -12.061], [-6.324, -5.072, -11.862], [-3.795, -9.125, -11.532], [-1.297, -2.132, -11.362], [-3.796, -3.741, -10.888], [-6.294, -7.586, -8.948], [-6.294, -5.012, -8.957], [-1.26, -2.548, -8.966], [-6.292, -10.045, -8.961], [-3.776, -7.558, -8.946], [-1.258, -0.019, -8.942], [-3.775, -5.115, -8.921], [-3.774, -2.437, -8.922], [-6.294, -8.005, -7.936], [-3.776, -9.624, -7.942], [-1.259, -4.59, -7.944], [-3.776, -4.595, -7.942], [-3.777, -8.0, -7.942], [-6.294, -9.625, -7.95], [-3.776, -2.962, -7.942], [-1.259, -2.973, -7.937], [-5.035, -7.643, -7.13], [-2.517, -7.645, -7.13], [-2.515, -9.978, -7.135], [-2.514, -4.944, -7.132], [-5.039, -4.944, -7.132], [-5.038, -9.977, -7.135], [-5.038, -2.605, -7.133], [-2.516, -2.606, -7.133], [-5.034, -6.293, -6.321], [-5.035, -1.254, -6.323], [-2.519, -6.294, -6.322], [-2.518, -1.254, -6.324], [-2.518, -8.813, -6.14], [-5.034, -8.812, -6.141], [-5.033, -3.776, -6.142], [-2.519, -3.777, -6.143], [-6.294, -6.294, -5.394], [-1.259, -1.258, -5.395], [-3.776, -6.295, -5.392], [-3.776, -1.256, -5.395], [-6.293, -8.812, -5.292], [-3.776, -8.81, -5.291], [-1.259, -3.776, -5.294], [-3.776, -3.774, -5.291], [-6.294, -7.544, -4.45], [-3.777, -5.044, -4.451], [-3.776, -2.505, -4.45], [-3.776, -0.008, -4.45], [-1.259, -2.508, -4.452], [-6.294, -5.045, -4.451], [-1.259, -0.008, -4.45], [-3.776, -7.543, -4.448], [-5.036, -10.071, -3.561], [-5.036, -7.553, -3.561], [-5.036, -5.036, -3.561], [-2.518, -10.071, -3.561], [-2.518, -7.553, -3.561], [-2.518, -5.036, -3.561], [-2.518, -2.518, -3.561], [-5.036, -2.518, -3.561], [-5.036, -8.812, -2.67], [-5.036, -6.294, -2.67], [-5.036, -3.777, -2.67], [-2.518, -8.812, -2.67], [-2.518, -6.294, -2.67], [-2.518, -3.777, -2.67], [-2.518, -1.259, -2.67], [-5.036, -1.259, -2.67], [-1.259, -1.259, -1.78], [-3.777, -8.812, -1.78], [-3.777, -6.294, -1.78], [-3.777, -1.259, -1.78], [-6.294, -8.812, -1.78], [-6.294, -6.294, -1.78], [-1.259, -3.777, -1.78], [-3.777, -3.777, -1.78], [-3.777, -10.071, -0.89], [-3.777, -7.553, -0.89], [-3.777, -5.036, -0.89], [-3.777, 0.0, -0.89], [-6.294, -7.553, -0.89], [-6.294, -5.036, -0.89], [-1.259, -2.518, -0.89], [-3.777, -2.518, -0.89], [-5.036, -2.518, 0.0], [-2.518, -10.071, 0.0], [-2.518, -7.553, 0.0], [-2.518, -2.518, 0.0], [-5.036, -10.071, 0.0], [-5.036, -7.553, 0.0], [-5.036, -5.036, 0.0], [-2.518, -5.036, 0.0], [-5.036, -1.259, 0.89], [-2.518, -8.812, 0.89], [-2.518, -6.294, 0.89], [-2.518, -1.259, 0.89], [-5.036, -8.812, 0.89], [-5.036, -6.294, 0.89], [-5.036, -3.777, 0.89], [-2.518, -3.777, 0.89], [-3.777, -3.777, 1.78], [-3.777, -1.259, 1.78], [-6.294, -8.812, 1.78], [-1.259, -3.777, 1.78], [-1.259, -1.259, 1.78], [-3.777, -8.812, 1.78], [-3.777, -6.294, 1.78], [-6.294, -6.294, 1.78], [-3.777, -2.518, 2.67], [-6.294, -10.071, 2.67], [-6.294, -7.553, 2.67], [-1.259, -2.518, 2.67], [-3.777, -10.071, 2.67], [-3.777, -7.553, 2.67], [-3.777, -5.036, 2.67], [-1.259, -5.036, 2.67], [-2.518, -5.036, 3.561], [-2.518, -2.518, 3.561], [-5.036, -10.071, 3.561], [-5.036, -5.036, 3.561], [-5.036, -2.518, 3.561], [-2.518, -10.071, 3.561], [-2.518, -7.553, 3.561], [-5.036, -7.553, 3.561], [-5.035, -3.79, 4.45], [-2.518, -3.79, 4.451], [-2.517, -8.825, 4.449], [-5.035, -1.246, 4.45], [-2.517, -1.246, 4.45], [-2.517, -6.281, 4.45], [-5.035, -8.825, 4.449], [-5.035, -6.281, 4.45], [-1.258, -1.247, 5.341], [-1.258, -3.79, 5.341], [-3.776, -3.79, 5.341], [-3.776, -1.247, 5.34], [-3.776, -8.826, 5.338], [-6.294, -8.825, 5.339], [-6.294, -6.281, 5.34], [-3.776, -6.279, 5.34], [-3.775, -7.553, 6.176], [-6.293, -7.553, 6.178], [-1.258, -2.518, 6.182], [-3.776, -2.518, 6.18], [-3.776, -5.035, 6.287], [-1.258, -0.0, 6.285], [-3.777, -0.0, 6.284], [-1.258, -5.035, 6.287], [-2.517, -7.551, 7.028], [-5.032, -7.552, 7.028], [-2.518, -2.521, 7.032], [-5.034, -2.52, 7.031], [-2.517, -0.002, 7.211], [-5.035, -0.001, 7.212], [-5.034, -5.033, 7.214], [-2.518, -5.034, 7.215], [-2.514, -8.719, 8.016], [-2.513, -6.386, 8.019], [-5.037, -6.385, 8.019], [-5.036, -8.722, 8.017], [-2.516, -1.352, 8.02], [-5.036, -3.684, 8.027], [-2.516, -3.684, 8.027], [-5.037, -1.351, 8.021], [-6.292, -6.737, 8.832], [-3.777, -6.731, 8.83], [-3.776, -8.371, 8.827], [-6.292, -8.359, 8.827], [-3.777, -1.708, 8.826], [-1.258, -1.714, 8.83], [-1.258, -3.336, 8.843], [-3.776, -3.332, 8.838], [-3.747, -8.909, 9.798], [-3.748, -6.192, 9.801], [-3.759, -1.231, 9.822], [-6.306, -6.3, 9.839], [-6.309, -8.79, 9.838], [-3.774, -3.774, 9.841], [-1.262, -3.768, 9.849], [-1.267, -1.282, 9.838], [-4.29, -7.535, 11.587], [-4.256, -1.842, 12.262], [-2.98, -5.159, 12.704], [-5.537, -5.189, 12.693], [-6.827, -7.443, 12.919], [-3.089, -9.79, 13.145], [-5.456, -9.769, 13.147], [-1.748, -2.48, 13.944], [-4.275, -3.814, 14.419], [-4.278, -7.044, 14.607], [-4.266, -1.144, 15.044], [-6.794, -8.599, 15.151], [-1.757, -5.311, 15.32], [-4.27, -9.975, 15.924], [-2.984, -2.83, 16.575], [-5.564, -2.819, 16.582], [-4.278, -5.15, 16.837], [-5.564, -7.522, 17.169], [-2.971, -7.505, 17.165], [-4.269, -0.291, 17.811], [-1.743, -4.989, 18.501], [-1.755, -1.676, 18.493], [-4.262, -9.089, 18.898], [-4.269, -6.37, 19.214], [-4.257, -3.166, 19.196], [-6.786, -7.838, 19.874], [-0.434, -0.653, 20.582], [-3.06, -0.645, 20.593]]}}], "notes_on_the_results": {"notes": ["the search could add or remove atoms at the chemical potentials given, as if from a reservoir, and the interface energy includes what that gained; had the two crystals been their only source, with pure elements left over, the same cells would give 2.65 J/m², or less if those elements reacted in turn"]}, "run_times": ["structure search with the learned potential PET-MAD (214 atoms): 1,255 s on 16 vCPUs (Intel Xeon).", "r²SCAN relaxation in our DFT code (214 atoms): 365 s on 16 vCPUs (AMD EPYC).", "r²SCAN single point in our DFT code (214 atoms): 1,203 s on 16 vCPUs (Intel Xeon)."]}